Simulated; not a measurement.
{"formula": "ZnCN2", "space_group": "I-42d", "property": "surface energy and band edges", "of": {"face": "(1 0 0)", "termination": "Zn, with CN2 at 1.03 Å beneath it as cut"}, "method": {"name": "r²SCAN on a slab, with HSE06 for the band edges that are marked so", "program": "dft", "known_error": "In our tests on ten faces, ionisation energies were on average 0.4 eV off in HSE06 and 0.8 in r²SCAN, and up to 1.1 and 1.7 too low (MgO), and seven faces' affinities 0.3 and 0.4 eV off on average, and up to 0.9 and 1.2; the surface energy is untested."}, "notes": ["The band edges are the crystal's own, and leave out the face's states in the gap.", "The cut isn't flat, but goes round some atoms.", "The cut breaks 8.4 Zn–N (2.03 Å) bonds per nm², for the two new faces together.", "The slab is bare and stoichiometric. A learned potential (PET-OMat) chose its cut and starting positions, from which r²SCAN relaxed it, with its middle held. A reconstruction may have been missed.", "The remaining notes are on the crystal's structure and ground state.", "The gap in r²SCAN is typically 20 to 30% too narrow, by our tests."], "caution": "Some of these results are doubtful; see the notes after them.", "values": {"surface_energy_J_per_m2": 0.68, "ionisation_energy_eV": 6.19, "electron_affinity_eV": 2.33, "ionisation_energy_hse06_eV": 6.77, "electron_affinity_hse06_eV": 1.86, "gap_at_face_eV": 3.31, "filled_surface_states_above_valence_top_eV": 0.13, "empty_surface_states_below_conduction_bottom_eV": 0.42, "tensile_surface_stress_averaged_over_directions_N_per_m": -1.0, "outer_atoms_move_out_from_slab_middle_A": {"Zn": -1.04}}, "structure": {"cell": {"a": 8.785, "c": 5.412}, "sites": [["Zn", "8d", 0.0464, 0.25, 0.125], ["C", "8d", 0.5686, 0.25, 0.125], ["N", "16e", 0.0724, 0.6913, 0.4201]], "relaxed_in": "r²SCAN", "starting_structure": "a measured one from the Crystallography Open Database", "slab": {"atoms": 80, "thickness_A": 22.0, "surface_cell": {"a": 5.41, "b": 8.79, "gamma": 90.0}}}, "ground_state": {"method": "r²SCAN", "program": "dft", "energy_above_hull_meV_per_atom": 0, "magnetic_order": "none"}, "notes_on_the_results": {"notes": ["Relaxing moves Zn atoms by up to 1.0 Å, so the values are of a face that has rearranged, and may no longer end as it was cut.", "The remaining notes are on the crystal's structure and ground state.", "Learned potentials relaxed some other structures of this formula and put them higher, and DFT didn't calculate them, so one may still be lower."]}, "run_times": {"this_property": ["The learned potential PET-OMat, screening and relaxations of candidate slabs, 3 runs (at most 128 atoms): from 4.7 min (1 face) to 14 min (12 faces) on 16 vCPUs, summing to 25 min.", "r²SCAN relaxation in a fixed cell, 8 runs (cell with vacuum): from 77 s (32 atoms, 9 k-points, 6 steps) to 14 min (96 atoms, 9 k-points, 7 steps) on 16 vCPUs, summing to 36 min.", "r²SCAN single point, 7 runs: from 6 s (16 atoms, 4×4×4 k-mesh) to 76 s (64 atoms, 3 k-points, cell with vacuum) on 4 vCPUs (AMD EPYC), summing to 3.4 min.", "r²SCAN single point, 8 runs (cell with vacuum): from 32 s (48 atoms, 12 k-points) to 2.8 min (96 atoms, 8 k-points) on 16 vCPUs, summing to 9.9 min.", "r²SCAN single point with band energies, 4 runs (cell with vacuum): from 2.0 min (48 atoms, 16 k-points, bands at 26 k-points) to 12 min (96 atoms, 8 k-points, bands at 18 k-points) on 16 vCPUs (AMD EPYC), summing to 31 min.", "r²SCAN single point with band energies (16 atoms, 45 k-points, bands at 1 k-point): 10 s on 4 vCPUs (AMD EPYC).", "HSE06 single point with band energies (16 atoms, 45 k-points, bands at 3 k-points): 61 s on 16 vCPUs (AMD EPYC).", "HSE06 single point, 4 runs (cell with vacuum): from 3.7 min (64 atoms, 3 k-points) to 11 min (48 atoms, 6 k-points) on 16 vCPUs (AMD EPYC), summing to 30 min.", "Together these used 36 vCPU-hours.", "These runs were for 4 cuts of its faces together."]}}